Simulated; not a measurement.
{"formula": "Y2MgNi4Ga3", "space_group": "P-4m2", "property": "orbital make-up of the electronic states", "method": {"name": "r²SCAN, with Löwdin's projections of the states", "program": "our DFT code", "known_error": "In our tests on 61 crystals, our DFT code and VASP agreed within 0.05 eV on a centre and 1 point on a share nine times in ten, but another choice of orbitals often changes a share by 10 to 60% of itself, and typically moves a centre by 0.1 eV, or by 0.3 for an early metal's d and 0.7 for a metal's p."}, "notes": ["Our DFT code projects the states on free atoms' orbitals, made orthogonal by Löwdin's method, and our own script averages over energy, so counts and shares are approximate.", "A shell's centre is the mean energy of the middle 80% of its filled states, over all its element's atoms, and its marks are the means around their 10% and 90% points. Its count includes its share of the bonds, so a formally empty shell has one too.", "Energies are from the Fermi level, and states are counted down to −12 eV, or −17 for Y 4d, Ga 4s and Ga 4p. A shell may have gaps between its marks, so its centre is a mean and needn't be a level. Weight in a distant band can pull a mark far out, and the centre too.", "Densities of states are of both spins, and are converged to about 5%, except beside narrow peaks and in dips. Those at the Fermi level are averaged over about 0.1 eV, so beside a steep edge they take in its tail.", "The rest of the states lies in shells that aren't named, such as most elements' outer s, or in no orbital, as between the atoms. Most metals' empty p shells aren't projected on, so their neighbours' counts and shares take in part of that weight.", "The d shell of Y is wide enough to take in part of the neighbours' states, so its weight in the filled states and at the Fermi level can be too high."], "caution": "The crystal's structure or ground state is in some doubt; see the notes after the results.", "values": {"filled_shells": {"Y 4d": {"electrons_per_atom": 2.1, "centre_eV": -2.43, "lower_mark_eV": -6.3, "upper_mark_eV": -0.3}, "Ni 3d": {"electrons_per_atom": 8.9, "centre_eV": -1.92, "lower_mark_eV": -3.0, "upper_mark_eV": -1.1}, "Ga 4s": {"electrons_per_atom": 1.3, "centre_eV": -6.89, "lower_mark_eV": -8.5, "upper_mark_eV": -2.8}, "Ga 4p": {"electrons_per_atom": 2.7, "centre_eV": -2.83, "lower_mark_eV": -5.2, "upper_mark_eV": -0.5}}, "states_at_the_fermi_level_per_eV_per_atom": 0.59, "mean_states_per_eV_per_atom_in_ranges_from_the_fermi_level": {"−1.5 to 0 eV": 0.8, "−0.3 to 0 eV": 0.62, "0 to 0.3 eV": 0.62, "0 to 1.5 eV": 0.54}, "shares_at_the_fermi_level_percent": {"Ni 3d": 34, "Y 4d": 26, "Ga 4p": 25, "Ga 4s": 3, "the rest": 13}, "states_at_the_fermi_level_per_eV_per_atom_of_its_element": {"Y 4d": 0.76, "Ni 3d": 0.5, "Ga 4s": 0.055, "Ga 4p": 0.5}}, "structure": {"cell": {"a": 3.976, "c": 10.405}, "sites": [["Y", "2g", 0, 0.5, 0.2593], ["Mg", "1a", 0, 0, 0], ["Ni", "1c", 0.5, 0.5, 0.5], ["Ni", "1d", 0, 0, 0.5], ["Ni", "2g", 0, 0.5, 0.8514], ["Ga", "1b", 0.5, 0.5, 0], ["Ga", "2g", 0, 0.5, 0.6239]], "relaxed_in": "r²SCAN", "starting_structure": "a calculated one from the Alexandria database"}, "ground_state": {"method": "r²SCAN", "program": "our DFT code", "energy_above_hull_meV_per_atom": 50, "magnetic_order": "antiferromagnetic", "kind_of_order_is_decided_in_this_method": false}, "notes_on_the_results": {"notes": ["Within 1.5 eV of the Fermi level the density of states, per eV and atom and averaged over about 0.1 eV, is highest (2.67) at the lower end of that range. Within 1.5 eV of the Fermi level it is lowest (0.34) at +1.20 eV.", "The remaining notes are on the crystal's structure and ground state.", "The magnetic order is undecided, since the lowest states are too close to rank with confidence. DFT often gives a metal weak moments that the real one lacks, so this one's may not be real."]}, "run_times": {"this_property": ["Our DFT code, r²SCAN single point with density of states (20 atoms, 243 k-points, 1,156-point k-mesh for the density of states, spin-polarised): 2.5 min on 16 vCPUs (AMD EPYC)."]}}